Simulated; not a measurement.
{"formula": "TcF6", "space_group": "Pnma", "property": "electric field gradients and quadrupole couplings", "method": {"name": "r²SCAN+rVV10", "program": "dft", "known_error": "In our tests on 74 crystals, none a known magnet or with a U, 83 quadrupole couplings lay typically 10% from the measured ones, but small ones can be far off, and in four salts with nearly degenerate d orbitals Fe's Mössbauer splittings were mostly 1.6 to 3 times too large."}, "notes": ["The gradients are for atoms at rest. Vzz is the tensor's principal value of largest size. A coupling is the size of eQVzz/h, for the isotope's tabulated quadrupole moment Q (Stone, IAEA, INDC(NDS)-0833, 2021). A site's number counts its element's sites in the structure's order.", "The gradients are those of the magnetic state, whose order, uneven filling of the orbitals or slight distortion can give a site a gradient or an asymmetry that the structure's symmetry forbids. Where it makes a site's atoms differ, the largest is given. An NQR line leaves out the hyperfine field of that order, which would split it.", "The remaining notes are on the crystal's structure and ground state.", "Without a U, the gap in r²SCAN+rVV10 of a compound with moments on an open d shell can be several times too narrow.", "r²SCAN+rVV10 can choose the wrong magnetic order, or give one to a crystal that really has none."], "caution": "Some of these results are doubtful; see the notes after them.", "structure": {"cell": {"a": 9.094, "b": 8.395, "c": 4.807}, "sites": [["Tc", "4c", 0.1273, 0.25, 0.0829], ["F", "4c", 0.007, 0.25, 0.7759], ["F", "4c", 0.2478, 0.25, 0.3902], ["F", "8d", 0.015, 0.0945, 0.2391], ["F", "8d", 0.2399, 0.0945, 0.9286]], "relaxed_in": "r²SCAN+rVV10", "starting_structure": "a calculated one from the Materials Cloud three-dimensional crystals database, as copied in the data set Massive Atomic Diversity"}, "values": {"sites": {"Tc": {"Vzz_1e21_V_per_m2": 18.2, "asymmetry": 0.25, "Vzz_axis": "along b", "isotope": "99Tc", "quadrupole_coupling_size_MHz": 56.7, "highest_NQR_line_MHz": 9.41}, "F1": {"Vzz_1e21_V_per_m2": -9.24, "asymmetry": 0.87}, "F2": {"Vzz_1e21_V_per_m2": -8.99, "asymmetry": 0.91}, "F3": {"Vzz_1e21_V_per_m2": 7.09, "asymmetry": 0.71}, "F4": {"Vzz_1e21_V_per_m2": 7.13, "asymmetry": 0.7}}}, "ground_state": {"method": "r²SCAN+rVV10", "program": "dft", "energy_above_hull_meV_per_atom": 0, "magnetic_order": "ferromagnetic", "kind_of_order_is_decided_in_this_method": false}, "notes_on_the_results": {"notes": ["By Löwdin's projections, Tc's d orbitals hold 4.45 electrons, and dxy + dx²−y² − (dxz + dyz)/2 − dz² is +0.47, with z along the axis of Vzz. These counts move charge from anions to cations, so they compare only between sites with like neighbours, and to about 0.03 electron. A positive imbalance makes Vzz more positive, but uneven p orbitals, which aren't counted, often outweigh it.", "Where the asymmetry is near 1, Vzz's sign and axis say little.", "The remaining notes are on the crystal's structure and ground state.", "The magnetic order is undecided, since the lowest states are too close to rank with confidence.", "The gap depends on the order: in r²SCAN+rVV10 and on the same k-points, another state, with opposed spins and no net moment, has a gap that is 0.05 eV wider."]}, "run_times": {"this_property": ["r²SCAN+rVV10 single point with electric field gradients (28 atoms, 120 k-points, spin-polarised): 51 s on 16 vCPUs (Intel Xeon).", "r²SCAN+rVV10 single point (28 atoms, 120 k-points, spin-polarised): 63 s on 16 vCPUs (Intel Xeon).", "Together these used 30 vCPU-minutes."]}}